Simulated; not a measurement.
{"formula": "Ba3LaInW2O12", "space_group": "R3m", "property": "band gap under pressure", "method": {"name": "r²SCAN, from cells of slightly less and more volume with the shape and atoms relaxed, at 0 K", "program": "dft", "known_error": "In our tests of r²SCAN on nine mostly stiff crystals without moments, the gap's dE/d ln V was on average 1.0 eV from the measured one and its dE/dP 7 meV per GPa, though a soft crystal's error per GPa can be many times that."}, "notes": ["The slopes leave out spin–orbit coupling, which can change them.", "The remaining notes are on the crystal's structure and ground state.", "In a wide-gap oxide of Ti, V, Nb, Ta, Mo or W, the gap in r²SCAN is typically 0 to 15% below the measured edge of absorption, by our tests."], "caution": "Some of these results are doubtful; see the notes after them.", "structure": {"cell": {"a": 5.733, "c": 27.614}, "sites": [["Ba", "3a", 0, 0, 0], ["Ba", "3a", 0, 0, 0.158], ["Ba", "3a", 0, 0, 0.5793], ["La", "3a", 0, 0, 0.4293], ["In", "3a", 0, 0, 0.2892], ["W", "3a", 0, 0, 0.7119], ["W", "3a", 0, 0, 0.8657], ["O", "9b", 0.1577, 0.8423, 0.9093], ["O", "9b", 0.161, 0.839, 0.7457], ["O", "9b", 0.1711, 0.8289, 0.4969], ["O", "9b", 0.1738, 0.8262, 0.3343]], "relaxed_in": "r²SCAN", "starting_structure": "a calculated one from the Materials Project"}, "values": {"gap_slope_with_pressure_meV_per_GPa": null, "gap_slope_with_log_volume_eV": null, "least_direct_gap_slope_with_log_volume_eV": -4.85, "hydrostatic_bulk_modulus_GPa": 131}, "ground_state": {"method": "r²SCAN", "program": "dft", "energy_above_hull_meV_per_atom": 50, "band_gap_eV": 3.4, "band_gap_with_spin_orbit_eV": 3.37, "magnetic_order": "none"}, "notes_on_the_results": {"notes": ["With 2% less and more volume (steps of 0.02 in ln V), and the shape and atoms relaxed, the pressure changes by +2.78 and −2.45 GPa, which is a bulk modulus of 131 GPa. Each 1% of volume changes a by 0.31% and c by 0.39%.", "The r²SCAN gap changes by +94 meV when squeezed and by −104 meV when stretched. Those make no single slope. The squeezed side alone gives a dE/d ln V of −4.69 eV and the stretched side −5.20, and neither counts as a result.", "The least direct gap changes by +92 meV when squeezed and by −101 meV when stretched, so its dE/d ln V is −4.85 eV and its dE/dP is 37.1 meV per GPa.", "A small strain leads to a lower energy, so the structure may be unstable, and these results are for it with its symmetry kept."]}, "run_times": {"this_property": ["r²SCAN relaxation in a fixed cell, 5 runs (19 atoms, 196 k-points): from 16 s (4 steps) to 38 s (7 steps) on 16 vCPUs, summing to 2.3 min.", "r²SCAN single point with band energies, 3 runs (19 atoms, 32 k-points, bands at 31 k-points): 26 to 28 s each on 4 vCPUs (AMD EPYC), summing to 81 s.", "Together these used 42 vCPU-minutes."]}}